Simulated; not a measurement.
{"material": "amorphous Zr₀.₇Al₀.₃O₁.₈₅ on Ge", "family": "amorphous insulators on silicon, germanium and other cubic channels", "design": {"channel": "Ge", "host": "Zr", "guest": "Al", "share": 0.3, "nitrogen": 0}, "what": "one cell of amorphous Zr₀.₇Al₀.₃O₁.₈₅", "formula": "Al12Zr28O74", "method": "Quenched from the melt with the learned potential PET-MAD, which also gave the vibrations, and relaxed with its cell in r²SCAN (our DFT code). The gap with vibrations is from one snapshot, so its difference from the gap at rest is noisy. A gap is at Γ. It passes over one filled level for every 20 anions, and up to as many empty ones that are spread over fewer than ten atoms. The optical permittivity is from r²SCAN in VASP.", "check_against_measurements": {"summary": "This method failed its check, against internal photoemission from one group on 12 channels and photoemission from seven groups on silicon. Between channels, a change in the insulator's conduction edge over the channel's valence edge was 0.68 eV off (root mean square), where 0.5 was allowed and predicting no change gives 0.70. A change of insulator was 0.69 eV off for electrons, against 0.64, and 0.87 for holes, against 0.92. Without silica, both were about twice as far off as predicting no change. Against internal photoemission, the conduction edges of insulators other than silica lay 0.5 eV too low on silicon, on average, and 0.5 eV too high on germanium. Barriers for holes were 0.7 eV too high on average, and Al₂O₃'s and HfO₂'s on silicon 0.9 to 2.3 eV too high. Nine of the alloy channels weren't compared, SiGe among them. The channel's gap, which the barrier for electrons subtracts, is unchecked, as are the density, the permittivity and the bonds.", "properties": {}}, "caveats": ["By our own rule, a cell is partly crystallised if its cations' strongest Bragg peak is over half a perfect crystal's. Glassy ones have 0.15 to 0.4 of it, and some lie between.", "The hybrid's gaps of these glasses can miss those of real films by about 2 eV either way. Silica's is 9.9 eV against a measured 8.9 (Afanas'ev and Stesmans, 2000)."], "quench_ps": 14.1, "partly_crystallised": false, "density_g_cm3": 4.883, "optical_permittivity_zz": 4.206, "gap_ev": {"r2scan": 4.314, "hse06": 5.441, "dielectric_dependent_pbe0": 6.09, "dielectric_dependent_pbe0_with_vibrations": 5.846}, "cations": {"Al": {"anions_around": 4.667, "median_bond_angstrom": 1.823}, "Zr": {"anions_around": 6.607, "median_bond_angstrom": 2.135}}, "largest_force_left_ev_angstrom": 0.05, "structure_from_learned_potential": {"lattice_angstrom": [[11.359, 0.0, 0.0], [0.0, 11.359, 0.0], [0.0, 0.0, 11.359]], "sites_fractional": [["Al", 0.1936, 0.582, 0.8146], ["O", 0.1713, 0.0528, 0.4162], ["O", 0.7652, 0.269, 0.1502], ["O", 0.8097, 0.5734, 0.7588], ["O", 0.1993, 0.6537, 0.5347], ["O", 0.1674, 0.223, 0.9], ["Al", 0.3776, 0.7653, 0.8617], ["Al", 0.4818, 0.3995, 0.5102], ["O", 0.1493, 0.4936, 0.3515], ["Zr", 0.6116, 0.9919, 0.348], ["O", 0.4649, 0.6335, 0.8634], ["O", 0.4062, 0.8391, 0.7192], ["Zr", 0.471, 0.4632, 0.8031], ["Zr", 0.7404, 0.763, 0.7847], ["O", 0.9415, 0.7638, 0.4069], ["O", 0.2927, 0.4942, 0.9125], ["O", 0.2495, 0.113, 0.663], ["Zr", 0.0005, 0.8927, 0.9217], ["O", 0.323, 0.3041, 0.1036], ["O", 0.3906, 0.3063, 0.8127], ["Zr", 0.4054, 0.5705, 0.0523], ["Al", 0.7244, 0.2458, 0.8187], ["O", 0.5453, 0.6453, 0.4322], ["O", 0.4767, 0.0746, 0.7576], ["Al", 0.3834, 0.16, 0.1314], ["Zr", 0.6794, 0.3845, 0.0174], ["O", 0.6367, 0.4285, 0.1839], ["O", 0.127, 0.9846, 0.8404], ["O", 0.4086, 0.0678, 0.4403], ["O", 0.4234, 0.5128, 0.2269], ["O", 0.3848, 0.8358, 0.4969], ["O", 0.4513, 0.8701, 0.9685], ["O", 0.1356, 0.314, 0.5309], ["O", 0.2466, 0.2497, 0.3254], ["Zr", 0.5438, 0.1154, 0.5907], ["Zr", 0.2788, 0.4136, 0.2628], ["O", 0.1101, 0.3329, 0.1624], ["O", 0.0107, 0.5391, 0.4994], ["O", 0.2774, 0.0619, 0.1974], ["Zr", 0.2021, 0.4755, 0.5577], ["Zr", 0.7118, 0.7838, 0.1053], ["O", 0.0989, 0.6123, 0.9542], ["Zr", 0.5829, 0.5681, 0.2825], ["O", 0.72, 0.86, 0.3505], ["O", 0.542, 0.4867, 0.6257], ["O", 0.4079, 0.1064, 0.9857], ["Zr", 0.0196, 0.9431, 0.441], ["Al", 0.0129, 0.8427, 0.1723], ["O", 0.1092, 0.9116, 0.6075], ["O", 0.513, 0.4482, 0.9875], ["Al", 0.1708, 0.6873, 0.0787], ["Zr", 0.852, 0.1825, 0.597], ["Zr", 0.9817, 0.2004, 0.8706], ["Zr", 0.9086, 0.6208, 0.6227], ["O", 0.8291, 0.2601, 0.9579], ["Zr", 0.2771, 0.1869, 0.4894], ["O", 0.9126, 0.4374, 0.264], ["O", 0.6911, 0.1677, 0.6834], ["Zr", 0.7881, 0.0989, 0.07], ["Zr", 0.0934, 0.6647, 0.3781], ["Al", 0.508, 0.8343, 0.6003], ["O", 0.9964, 0.2074, 0.3438], ["Zr", 0.1107, 0.1433, 0.2347], ["O", 0.8663, 0.7821, 0.6546], ["O", 0.8929, 0.0351, 0.508], ["O", 0.3425, 0.435, 0.4512], ["O", 0.8799, 0.8571, 0.0967], ["O", 0.6443, 0.1591, 0.4429], ["O", 0.8266, 0.4861, 0.0218], ["O", 0.8667, 0.2804, 0.7541], ["O", 0.7203, 0.0834, 0.2407], ["O", 0.6685, 0.9519, 0.0528], ["O", 0.6415, 0.3753, 0.8335], ["O", 0.3117, 0.7202, 0.01], ["O", 0.6542, 0.1565, 0.9426], ["O", 0.6099, 0.7258, 0.6535], ["Zr", 0.252, 0.8005, 0.6111], ["O", 0.0284, 0.9678, 0.2597], ["O", 0.1692, 0.8255, 0.4062], ["Zr", 0.3285, 0.155, 0.8305], ["Zr", 0.9897, 0.3713, 0.4044], ["O", 0.0183, 0.3861, 0.9482], ["O", 0.2963, 0.8032, 0.2141], ["O", 0.236, 0.7284, 0.7835], ["O", 0.5883, 0.9511, 0.5392], ["O", 0.2324, 0.5345, 0.1234], ["O", 0.0022, 0.1319, 0.6982], ["O", 0.7413, 0.6612, 0.2465], ["O", 0.9766, 0.1617, 0.0977], ["O", 0.9207, 0.7462, 0.8716], ["O", 0.6679, 0.9167, 0.8024], ["O", 0.1084, 0.8423, 0.0485], ["Al", 0.1199, 0.036, 0.6968], ["Zr", 0.9317, 0.3484, 0.1159], ["O", 0.437, 0.2603, 0.5647], ["O", 0.0505, 0.5523, 0.7402], ["O", 0.7673, 0.6173, 0.4983], ["O", 0.5856, 0.4057, 0.3973], ["Zr", 0.9366, 0.5613, 0.8943], ["O", 0.5265, 0.7003, 0.1366], ["Zr", 0.3117, 0.9306, 0.3378], ["Al", 0.6211, 0.6051, 0.558], ["Zr", 0.559, 0.0032, 0.9095], ["Al", 0.7882, 0.7265, 0.3827], ["O", 0.4824, 0.9237, 0.2399], ["O", 0.292, 0.5028, 0.7018], ["O", 0.8548, 0.3267, 0.5047], ["O", 0.7109, 0.709, 0.9562], ["Al", 0.4201, 0.8239, 0.1216], ["O", 0.8975, 0.04, 0.9197], ["O", 0.065, 0.6973, 0.2037], ["Zr", 0.6449, 0.266, 0.2892], ["Zr", 0.1949, 0.3739, 0.0002], ["O", 0.5063, 0.1978, 0.219]]}, "structure_after_r2scan": {"lattice_angstrom": [[11.323, -0.165, -0.624], [-0.165, 11.098, 0.355], [-0.624, 0.355, 11.04]], "sites_fractional": [["Al", 0.1678, 0.6416, 0.8464], ["O", 0.1185, 0.0876, 0.4211], ["O", 0.797, 0.2787, 0.1595], ["O", 0.8041, 0.5755, 0.7373], ["O", 0.165, 0.6797, 0.5418], ["O", 0.1504, 0.2452, 0.8863], ["Al", 0.3918, 0.7833, 0.8515], ["Al", 0.5013, 0.3493, 0.5219], ["O", 0.2011, 0.5326, 0.3722], ["Zr", 0.6247, 0.9794, 0.3421], ["O", 0.4693, 0.6449, 0.8757], ["O", 0.4243, 0.8588, 0.7018], ["Zr", 0.4852, 0.4914, 0.7816], ["Zr", 0.7234, 0.7875, 0.7568], ["O", 0.9347, 0.7536, 0.4315], ["O", 0.2584, 0.5145, 0.8927], ["O", 0.2219, 0.1198, 0.6776], ["Zr", 0.0092, 0.8842, 0.9322], ["O", 0.3241, 0.3091, 0.105], ["O", 0.3747, 0.3365, 0.7694], ["Zr", 0.4087, 0.5621, 0.0406], ["Al", 0.7349, 0.2917, 0.7779], ["O", 0.601, 0.6555, 0.4452], ["O", 0.4547, 0.0859, 0.7789], ["Al", 0.3848, 0.1615, 0.1462], ["Zr", 0.6736, 0.363, 0.0173], ["O", 0.6413, 0.41, 0.19], ["O", 0.1275, 0.9793, 0.8502], ["O", 0.3364, 0.9983, 0.4964], ["O", 0.4353, 0.5064, 0.2307], ["O", 0.3706, 0.7707, 0.4653], ["O", 0.4658, 0.8792, 0.9705], ["O", 0.1406, 0.3207, 0.5338], ["O", 0.2633, 0.2413, 0.3285], ["Zr", 0.5242, 0.0338, 0.6229], ["Zr", 0.2864, 0.4198, 0.2751], ["O", 0.1272, 0.3575, 0.1754], ["O", 0.0257, 0.5198, 0.5295], ["O", 0.2713, 0.0602, 0.2068], ["Zr", 0.2291, 0.4947, 0.5576], ["Zr", 0.7335, 0.769, 0.1084], ["O", 0.079, 0.6888, 0.9594], ["Zr", 0.6026, 0.5423, 0.2937], ["O", 0.7285, 0.8486, 0.3137], ["O", 0.5775, 0.4471, 0.6224], ["O", 0.4047, 0.1166, 0.9969], ["Zr", 0.9934, 0.9506, 0.4274], ["Al", 0.0361, 0.8525, 0.1921], ["O", 0.0981, 0.9109, 0.5951], ["O", 0.5039, 0.435, 0.9757], ["Al", 0.1902, 0.7083, 0.099], ["Zr", 0.8051, 0.1501, 0.5878], ["Zr", 0.9685, 0.1935, 0.867], ["Zr", 0.9332, 0.649, 0.6177], ["O", 0.8147, 0.2514, 0.9248], ["Zr", 0.2679, 0.1866, 0.5057], ["O", 0.9579, 0.488, 0.299], ["O", 0.6692, 0.17, 0.6969], ["Zr", 0.815, 0.104, 0.0927], ["Zr", 0.0634, 0.6451, 0.3702], ["Al", 0.5163, 0.7484, 0.5327], ["O", 0.9897, 0.259, 0.3098], ["Zr", 0.1096, 0.1592, 0.2391], ["O", 0.7857, 0.767, 0.5843], ["O", 0.865, 0.0161, 0.4976], ["O", 0.3548, 0.396, 0.4747], ["O", 0.9026, 0.8169, 0.0953], ["O", 0.644, 0.1129, 0.4714], ["O", 0.815, 0.4926, 0.0333], ["O", 0.8689, 0.2941, 0.7101], ["O", 0.7434, 0.0886, 0.2603], ["O", 0.6975, 0.9468, 0.0574], ["O", 0.6519, 0.4, 0.8332], ["O", 0.3169, 0.7275, 0.9987], ["O", 0.6407, 0.1722, 0.0146], ["O", 0.5909, 0.6745, 0.6721], ["Zr", 0.2664, 0.8263, 0.5954], ["O", 0.9801, 0.9974, 0.2339], ["O", 0.1345, 0.8474, 0.3434], ["Zr", 0.3171, 0.1826, 0.8326], ["Zr", 0.9732, 0.3652, 0.4459], ["O", 0.008, 0.439, 0.9703], ["O", 0.3097, 0.7673, 0.2091], ["O", 0.2436, 0.758, 0.7724], ["O", 0.5747, 0.8974, 0.5133], ["O", 0.2391, 0.5428, 0.1147], ["O", 0.9648, 0.0996, 0.7049], ["O", 0.7514, 0.6427, 0.2608], ["O", 0.9915, 0.1985, 0.0788], ["O", 0.9104, 0.782, 0.802], ["O", 0.6451, 0.943, 0.7765], ["O", 0.1313, 0.8762, 0.0792], ["Al", 0.0975, 0.0252, 0.6982], ["Zr", 0.9454, 0.3863, 0.1469], ["O", 0.4506, 0.1999, 0.5571], ["O", 0.0376, 0.5841, 0.7647], ["O", 0.798, 0.5622, 0.5033], ["O", 0.5895, 0.3783, 0.403], ["Zr", 0.9053, 0.5933, 0.9023], ["O", 0.5407, 0.6894, 0.1322], ["Zr", 0.3124, 0.9055, 0.3196], ["Al", 0.6811, 0.5689, 0.6004], ["Zr", 0.5594, 0.0297, 0.9319], ["Al", 0.7681, 0.719, 0.414], ["O", 0.4766, 0.9146, 0.2371], ["O", 0.362, 0.5664, 0.6545], ["O", 0.8142, 0.2804, 0.454], ["O", 0.7422, 0.7101, 0.9336], ["Al", 0.4304, 0.8087, 0.1175], ["O", 0.9061, 0.0315, 0.9429], ["O", 0.0704, 0.687, 0.197], ["Zr", 0.6709, 0.2528, 0.3045], ["Zr", 0.1801, 0.3878, 0.9994], ["O", 0.5176, 0.1637, 0.2482]]}, "run_times": ["r²SCAN and HSE06 on the channel's crystal in our DFT code (8 atoms): 44 s on 16 vCPUs (Intel Xeon).", "melt, quench and vibrations of the glass with PET-MAD, 6 runs (114 atoms): 1,701 to 1,749 s each on 4 vCPUs (AMD EPYC).", "r²SCAN relaxation of the glass in our DFT code, 6 runs (114 atoms): 88 to 669 s each on 16 vCPUs (AMD EPYC).", "levels of the glass in our DFT code, once with HSE06 and twice with dielectric-dependent PBE0, 6 runs (114 atoms): 209 to 320 s each on 16 vCPUs (AMD EPYC).", "melt and quench of the insulator on the channel with PET-MAD, 10 runs (235 atoms): 766 to 2,426 s each on 16 vCPUs (AMD EPYC, Intel Xeon).", "r²SCAN relaxation of the stack in our DFT code, 10 runs (235 atoms): 238 to 971 s each on 16 vCPUs (AMD EPYC, Intel Xeon)."]}